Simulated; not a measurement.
{"formula": "SrTiSi2O7", "space_group": "Cmcm", "property": "orbital make-up of the electronic states", "method": {"name": "r²SCAN, with Löwdin's projections of the states", "program": "our DFT code", "known_error": "In our tests on 61 crystals, our DFT code and VASP agreed within 0.05 eV on a centre and 1 point on a share nine times in ten, but another choice of orbitals often changes a share by 10 to 60% of itself, and typically moves a centre by 0.1 eV, or by 0.3 for an early metal's d and 0.7 for a metal's p."}, "notes": ["Our DFT code projects the states on free atoms' orbitals, made orthogonal by Löwdin's method, and our own script averages over energy, so counts and shares are approximate.", "A shell's centre is the mean energy of the middle 80% of its filled states, over all its element's atoms, and its marks are the means around their 10% and 90% points. Its count includes its share of the bonds, so a formally empty shell has one too.", "What a shell has below the lowest energy that is counted, as in the 2s bands of N, O and F, is left out, so its count can be short.", "Energies are from the valence-band top, and states are counted down to −12 eV. A shell may have gaps between its marks, so its centre is a mean and needn't be a level. Weight in a distant band can pull a mark far out, and the centre too.", "The shares of the highest filled and the lowest empty state are means over any states that are degenerate with them. Those within 0.3 eV can differ, since a flatter band nearby can outweigh that state.", "The rest of the states lies in shells that aren't named, such as most elements' outer s, or in no orbital, as between the atoms. Most metals' empty p shells aren't projected on, so their neighbours' counts and shares take in part of that weight.", "The empty d shell of Sr is projected on for the shares, and not for the counts.", "The d shell of Sr is wide enough to take in part of the neighbours' states, so its weight in the filled states can be too high.", "The remaining notes are on the crystal's structure and ground state.", "In a wide-gap oxide of Ti, V, Nb, Ta, Mo or W, the gap in r²SCAN is typically 0 to 15% below the measured edge of absorption, by our tests."], "values": {"filled_shells": {"Ti 3d": {"electrons_per_atom": 2.0, "centre_eV": -2.22, "lower_mark_eV": -4.5, "upper_mark_eV": -0.6}, "Si 3p": {"electrons_per_atom": 0.9, "centre_eV": -4.6, "lower_mark_eV": -7.4, "upper_mark_eV": -2.1}, "O 2p": {"electrons_per_atom": 5.1, "centre_eV": -2.43, "lower_mark_eV": -5.7, "upper_mark_eV": -0.6}}, "shares_within_0.3_eV_of_the_valence_band_top_percent": {"O 2p": 97, "Sr 4d": 1, "Ti 3d": 1, "the rest": 1}, "shares_within_0.3_eV_of_the_conduction_band_bottom_percent": {"Ti 3d": 88, "O 2p": 8, "Si 3p": 1, "Sr 4d": 1, "the rest": 2}, "shares_of_the_highest_filled_state_percent": {"O 2p": 99, "the rest": 1}, "shares_of_the_lowest_empty_state_percent": {"Ti 3d": 90, "O 2p": 5, "Si 3p": 2, "the rest": 3}}, "structure": {"cell": {"a": 5.352, "b": 14.462, "c": 7.083}, "sites": [["Sr", "4c", 0, 0.3011, 0.25], ["Ti", "4c", 0, 0.6085, 0.25], ["Si", "8f", 0, 0.1092, 0.5251], ["O", "4a", 0, 0, 0], ["O", "4c", 0, 0.4934, 0.25], ["O", "4c", 0, 0.8606, 0.25], ["O", "16h", 0.25, 0.154, 0.0622]], "relaxed_in": "r²SCAN", "starting_structure": "a calculated one from the Materials Project"}, "ground_state": {"method": "r²SCAN", "program": "our DFT code", "energy_above_hull_meV_per_atom": 13, "magnetic_order": "none"}, "run_times": {"this_property": ["Our DFT code, r²SCAN single point with density of states, 2 runs (22 atoms, 100 k-points, 968-point k-mesh for the density of states): 27 to 32 s each on 16 vCPUs (AMD EPYC).", "Of these, the runs added for the analysis of the shells (methods run: r²SCAN) used 7.2 vCPU-minutes.", "Of these, the runs added for the analysis of the band edges (methods run: r²SCAN) used 8.5 vCPU-minutes.", "A calculation may also rest on runs that weren't added for it."]}}